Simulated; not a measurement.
{"molecule": "V(SH)3", "what": "How tris(sulfanyl)vanadium ionises, takes up an electron and breaks into ions, in the gas", "formula": "H3S3V", "ligands": {"SH": "sulfanyl"}, "about": "Each species is calculated as one molecule in vacuum, in its lowest form found. Molecules are chosen to fill series, and some have never been made.", "series": ["The ions of M(SH)3, in the gas", "The ions of VX3, in the gas", "The ions of V(SH)ₙ, in the gas", "Ions by the loss of SH from M(SH)3, in the gas", "Ions by the loss of X from VX3, in the gas", "Ions by the loss of SH from V(SH)ₙ, in the gas"], "method": {"program": "PySCF 2.15.1, with density fitting. Our own code converges most of its orbitals, by direct minimisation, moves the atoms, and does some of its sums in a faster order.", "structures": "Relaxed in ωB97X-D3(BJ) and def2-TZVP (def2-SVP on C and H past 12 atoms), with core potentials beyond Kr, and with diffuse s and p functions for an anion. Differences of its forces gave the harmonic vibrations. Hirshfeld's charges and spins rest on spherical, spin-restricted Hartree–Fock atoms in their ground configurations, with fractional fillings.", "search": "A neutral's shapes, conformers and spins were searched with the learned potential OrbMol-v2, and then with DFT. Each ion was relaxed in its likely spins, first in def2-SVP, from the neutral's structure, from forms that the potential proposed and, with up to 8 atoms, from stretched and bent ones. It's the lowest form that any start reached, even if its bonds changed. Other isomers weren't searched for, and may lie lower.", "energies": "Differences of single points on those structures, with all electrons and scalar relativity (X2C), in x2c-TZVPPall with diffuse s, p and d functions (on H, x2c-TZVPall with a diffuse s). Each electronic state is the lowest found in ωB97X-D3(BJ), and the other methods start from it. Open shells are unrestricted, and so is a singlet where that was found to lower it. The main method is ωB97M-V, whose VV10 term is added after convergence, and B2GP-PLYP is a double hybrid. Each species has the spin that is lowest in ωB97M-V, unless all three other functionals put another lower. PBE0, and r²SCAN more so, tend to spread a hole or an extra electron too widely, which makes such ions too stable. An anion counts only if it holds its electron, in ωB97M-V and at its own structure, since the energy of one that doesn't depends on the basis.", "CCSD(T)": "On BHandHLYP's determinant of the same state, in x2c-QZVPPall with diffuse s to f functions (on H, x2c-TZVPPall with diffuse s and p). The empty orbitals are cut to the natural ones with fillings over about 10⁻⁴, and MP2 adds the rest. The valence is correlated, with the outer core of groups 1 to 12 and the filled d shell of groups 13 and 14. It isn't extrapolated to a complete basis.", "shared_terms": "Every method's value includes the same spin–orbit shift, from two-component X2C with Boettger's screening, in a split-valence basis, with 30% exact and 70% non-collinear Slater exchange, whose spin part is scaled where a transition metal's spin would otherwise change. In tests that scaling itself lowered a state by up to 0.14 eV (2% of an ionisation energy), and which states had it isn't recorded. The shift can also miss much of a degenerate level's lowering, which matters most in small radicals of heavy metals. Adiabatic values and thresholds are for 0 K, with the same unscaled zero-point energies. Vertical ones have none. An affinity is positive where the anion lies below the neutral.", "neutrals_whose_search_was_refined_in_PBE0-D3(BJ)_in_dft": ["V(SH)3", "SH"]}, "checks_against_measurements": ["On 24 measured vertical ionisation energies of transition metals' compounds (d⁰ and d¹⁰ halides and oxides, metallocenes and two carbonyls), ωB97M-V is off by a mean of 0.22 eV (2.3%), which passes the limit of 5% that was set beforehand, as do its trends. It had no case like this one, so this counts as unchecked.", "On 23 measured adiabatic ionisation energies of transition metals' compounds (small oxides, carbonyls, Cp compounds and three monofluorides), ωB97M-V is off by a mean of 0.22 eV (2.9%), which passes the limit of 5% that was set beforehand, as do its trends. It had no case like this one, so this counts as unchecked.", "On 36 measured adiabatic electron affinities of transition metals' compounds (mostly oxides and carbonyls, with only two halides), ωB97M-V is off by a mean of 0.20 eV (9.8%), which passes the limit of 12% that was set beforehand, as do its trends. It had no case like this one, so this counts as unchecked.", "On 14 measured vertical detachment energies (two thirds of them of metal halides' closed-shell anions), ωB97M-V is off by a mean of 0.13 eV (2.7%), but that is too few to judge. It gave no value for 1 more. Its mean signed error is -2.0%, and its largest is 0.22 eV. Its differences between related molecules are 17% off, and 5 of the 5 that are clearly not zero have the right sign. The other methods' mean errors are PBE0-D3(BJ) 11.1% on 14, r²SCAN-D4 15.0% on 14, B2GP-PLYP-D3(BJ) 5.4% on 14, CCSD(T) 1.2% on 14.", "On 16 measured thresholds of dissociative ionisation (of halomethanes, three hydrides and three carbonyls), ωB97M-V is off by a mean of 0.25 eV (2.1%), which passes the limit of 3% that was set beforehand, as do its trends. It had no case like this one, so this counts as unchecked.", "Vertical affinities and the other thresholds have no check of their own."], "check_of_the_search": "120 of these molecules, of up to 25 atoms, were drawn at random and calculated again from other starts, with twice the search. Of 63 main-group ones, 59 kept their ionisation energies and adiabatic affinity within 0.05 eV (about 0.5% of an ionisation energy), and in 1 a value changed by over 0.2 eV or only one search found the ion. Of 57 with a transition metal, 54 kept their ionisation energies and adiabatic affinity within 0.05 eV (about 0.5% of an ionisation energy), and in none a value changed by over 0.2 eV or only one search found the ion.", "check_in_a_second_code": "Psi4 1.11 repeated ωB97M-V's single points for 56 small molecules drawn at random, from its own first guess and with no search for the electronic state. Of 99 adiabatic ionisation energies and affinities, 88 agree within 0.02 eV (about 0.2% of an ionisation energy, or 1% of an affinity), and 9 differ by over 0.1 eV. In 8 of those Psi4's total energies are the higher, as they would be if it stopped in a higher state. The median difference is 0.3 meV. ", "doubts": ["Some of these results are doubtful; see the notes after them."], "ionisation": {"vertical_ionisation_energy": {"eV": {"ωB97M-V": 8.86, "PBE0-D3(BJ)": 8.66, "r²SCAN-D4": 8.35, "B2GP-PLYP-D3(BJ)": 9.04, "CCSD(T)": 8.75}, "agreement": "They agree on its sign, and span 0.69 eV (8% of ωB97M-V's).", "of_which_eV": {"spin–orbit": 0.0}}, "adiabatic_ionisation_energy": {"eV": {"ωB97M-V": 8.43, "PBE0-D3(BJ)": 8.26, "r²SCAN-D4": 7.94, "B2GP-PLYP-D3(BJ)": 8.07, "CCSD(T)": 8.01}, "agreement": "They agree on its sign, and span 0.49 eV (6% of ωB97M-V's).", "of_which_eV": {"zero-point": 0.02, "spin–orbit": 0.0}}, "the_ion's_relaxation_from_the_neutral's_structure_in_ωB97M-V_eV": -0.45, "the_orbital_that_is_emptied_in_ωB97M-V": {"percent_on": {"V 3d": 84, "S 3p": 7, "V 4s": 7}, "rms_radius_Å": 1.1, "without_that_electron_it_is_a": "doublet"}}, "attachment": {"vertical_electron_affinity": {"eV": {"ωB97M-V": 2.07, "PBE0-D3(BJ)": 1.95, "r²SCAN-D4": 1.75, "B2GP-PLYP-D3(BJ)": 1.86, "CCSD(T)": 1.92}, "agreement": "They agree on its sign, and span 0.32 eV (15% of ωB97M-V's).", "of_which_eV": {"spin–orbit": 0.0}}, "adiabatic_electron_affinity": {"eV": {"ωB97M-V": 2.6, "PBE0-D3(BJ)": 2.4, "r²SCAN-D4": 2.14, "B2GP-PLYP-D3(BJ)": 2.37, "CCSD(T)": 2.37}, "agreement": "They agree on its sign, and span 0.46 eV (18% of ωB97M-V's).", "of_which_eV": {"zero-point": 0.02, "spin–orbit": 0.0}}, "anion's_vertical_detachment_energy": {"eV": {"ωB97M-V": 2.92, "PBE0-D3(BJ)": 2.79, "r²SCAN-D4": 2.56, "B2GP-PLYP-D3(BJ)": 2.73, "CCSD(T)": 2.83}, "agreement": "They agree on its sign, and span 0.36 eV (12% of ωB97M-V's).", "of_which_eV": {"spin–orbit": 0.0}}, "the_ion's_relaxation_from_the_neutral's_structure_in_ωB97M-V_eV": -0.5, "the_extra_electron's_orbital_in_the_relaxed_anion_in_ωB97M-V": {"percent_on": {"V 3d": 87, "V 4s": 11}, "rms_radius_Å": 1.1, "without_that_electron_it_is_a": "triplet"}}, "breaking": {"a_threshold_is": "The least energy that an electron has to bring, for two parts at rest in their lowest forms. An ion can appear later than that, since no barrier or rate of breaking is calculated, and attachment happens only at the molecule's resonances, which aren't calculated either. A negative threshold means that the step gives out energy. To break a bond into neutrals or an ion pair, an electron usually has to excite the molecule first, which can take several eV more than the energy given. Only the breaks that are listed were calculated, and another, such as one within a ligand or the loss of H2 or HX, may need less.", "breaks": [{"parts": [{"species": "V(SH)2", "name": "bis(sulfanyl)vanadium", "spins": {"V(SH)2": "quartet", "V(SH)2⁺": "triplet", "V(SH)2⁻": "quintet"}, "in_ωB97M-V_eV": {"adiabatic ionisation energy": 8.11, "adiabatic electron affinity": 1.59}}, {"species": "SH", "name": "sulfanyl radical", "spins": {"SH": "doublet", "SH⁺": "triplet", "SH⁻": "singlet"}, "in_ωB97M-V_eV": {"adiabatic ionisation energy": 10.39, "adiabatic electron affinity": 2.27}}], "thresholds": [{"bond dissociation energy at 0 K": "V(SH)3 → V(SH)2 + SH", "eV": {"ωB97M-V": 2.72, "PBE0-D3(BJ)": 2.9, "r²SCAN-D4": 3.16, "B2GP-PLYP-D3(BJ)": 2.88, "CCSD(T)": 2.97}, "agreement": "They agree on its sign, and span 0.44 eV (16% of ωB97M-V's).", "of_which_eV": {"zero-point": -0.11, "spin–orbit": -0.03}}, {"dissociative ionisation": "e⁻ + V(SH)3 → V(SH)2⁺ + SH + 2 e⁻", "eV": {"ωB97M-V": 10.83, "PBE0-D3(BJ)": 10.86, "r²SCAN-D4": 10.92, "B2GP-PLYP-D3(BJ)": 10.94, "CCSD(T)": 10.97}, "agreement": "They agree on its sign, and span 0.14 eV (1% of ωB97M-V's).", "of_which_eV": {"zero-point": -0.08, "spin–orbit": -0.03}, "dissociation_energy_of_V(SH)3⁺_into_these_in_ωB97M-V_eV": 2.4}, {"dissociative ionisation": "e⁻ + V(SH)3 → V(SH)2 + SH⁺ + 2 e⁻", "eV": {"ωB97M-V": 13.11, "PBE0-D3(BJ)": 13.26, "r²SCAN-D4": 13.54, "B2GP-PLYP-D3(BJ)": 13.17, "CCSD(T)": 13.32}, "agreement": "They agree on its sign, and span 0.43 eV (3% of ωB97M-V's).", "of_which_eV": {"zero-point": -0.12, "spin–orbit": 0.0}, "dissociation_energy_of_V(SH)3⁺_into_these_in_ωB97M-V_eV": 4.68}, {"dissociative attachment": "e⁻ + V(SH)3 → V(SH)2⁻ + SH", "eV": {"ωB97M-V": 1.13, "PBE0-D3(BJ)": 1.19, "r²SCAN-D4": 1.49, "B2GP-PLYP-D3(BJ)": 1.26, "CCSD(T)": 1.39}, "agreement": "They agree on its sign, and span 0.36 eV (32% of ωB97M-V's).", "of_which_eV": {"zero-point": -0.12, "spin–orbit": -0.02}, "dissociation_energy_of_V(SH)3⁻_into_these_in_ωB97M-V_eV": 3.73}, {"dissociative attachment": "e⁻ + V(SH)3 → V(SH)2 + SH⁻", "eV": {"ωB97M-V": 0.46, "PBE0-D3(BJ)": 0.71, "r²SCAN-D4": 0.96, "B2GP-PLYP-D3(BJ)": 0.7, "CCSD(T)": 0.72}, "agreement": "They agree on its sign, and span 0.50 eV (109% of ωB97M-V's).", "of_which_eV": {"zero-point": -0.11, "spin–orbit": 0.0}, "dissociation_energy_of_V(SH)3⁻_into_these_in_ωB97M-V_eV": 3.06}, {"ion pair": "e⁻ + V(SH)3 → V(SH)2⁺ + SH⁻ + e⁻", "eV": {"ωB97M-V": 8.57, "PBE0-D3(BJ)": 8.67, "r²SCAN-D4": 8.72, "B2GP-PLYP-D3(BJ)": 8.76, "CCSD(T)": 8.72}, "agreement": "They agree on its sign, and span 0.19 eV (2% of ωB97M-V's).", "of_which_eV": {"zero-point": -0.08, "spin–orbit": 0.0}}]}], "notes": ["In ωB97M-V the lowest dissociative ionisation here is e⁻ + V(SH)3 → V(SH)2⁺ + SH + 2 e⁻, at 10.83 eV. It's the lowest in the other methods too.", "In ωB97M-V the lowest dissociative attachment here is e⁻ + V(SH)3 → V(SH)2 + SH⁻, at 0.46 eV. It's the lowest in the other methods too."]}, "structures": [{"species": "V(SH)3", "spin": "triplet", "⟨S²⟩_in_ωB97M-V": 2.04, "spins_relaxed": ["singlet", "triplet"], "electronic_energies_of_other_low_spins_over_this_one_eV": {"singlet": {"ωB97M-V": 0.46, "PBE0-D3(BJ)": 0.45, "r²SCAN-D4": 0.42, "B2GP-PLYP-D3(BJ)": 0.44, "note": "This is a mixture of spins (⟨S²⟩ is 0.99 in ωB97M-V), so the pure singlet's gap may differ much. It's probably about twice as large."}}, "in_ωB97X-D3(BJ)": {"parts": [{"part": "V", "count": 1, "Hirshfeld_charge_e": 0.33, "Hirshfeld_spin": 2.02}, {"part": "SH", "count": 1, "distances_Å": {"V–S": 2.237}, "Hirshfeld_charge_e": -0.12, "Hirshfeld_spin": 0.0}, {"part": "SH", "count": 2, "distances_Å": {"V–S": 2.233}, "Hirshfeld_charge_e": -0.1, "Hirshfeld_spin": -0.02}], "angles_degrees": {"S–V–S": [115, 117, 120]}, "zero_point_energy_eV": 0.739, "harmonic_wavenumbers_cm⁻¹": "79 87 96 158 226 269 359 432 469 503 520 561 2701 2723 2738", "atoms_Å": "V 0.000 0.000 0.000; S -1.239 1.745 0.651; H -0.563 2.006 1.780; S -0.191 -1.891 1.173; H -1.441 -1.577 1.557; S 2.003 0.338 -0.914; H 1.485 0.889 -2.029"}}, {"species": "V(SH)3⁺", "spin": "doublet", "⟨S²⟩_in_ωB97M-V": 0.83, "spins_relaxed": ["doublet", "quartet"], "starts_relaxed": {"by the learned potential": 56, "by DFT": 14}, "in_ωB97X-D3(BJ)": {"parts": [{"part": "V", "count": 1, "Hirshfeld_charge_e": 0.5, "Hirshfeld_spin": 1.28}, {"part": "SH", "count": 1, "distances_Å": {"V–S": 2.153}, "Hirshfeld_charge_e": 0.16, "Hirshfeld_spin": -0.12}, {"part": "SH", "count": 1, "distances_Å": {"V–S": 2.137}, "Hirshfeld_charge_e": 0.16, "Hirshfeld_spin": -0.04}, {"part": "SH", "count": 1, "distances_Å": {"V–S": 2.141}, "Hirshfeld_charge_e": 0.18, "Hirshfeld_spin": -0.12}], "angles_degrees": {"S–V–S": [105, 112, 114]}, "zero_point_energy_eV": 0.763, "harmonic_wavenumbers_cm⁻¹": "105 118 133 221 257 326 416 476 500 532 585 618 2643 2653 2718", "atoms_Å": "V 0.000 0.000 0.000; S -0.502 2.031 0.507; H -1.014 1.793 1.729; S 0.135 -1.244 1.733; H -0.841 -2.057 1.258; S 1.900 -0.204 -0.965; H 1.590 0.839 -1.772"}}, {"species": "V(SH)3⁻", "spin": "quartet", "⟨S²⟩_in_ωB97M-V": 3.76, "spins_relaxed": ["doublet", "quartet"], "starts_relaxed": {"by the learned potential": 32, "by DFT": 12}, "in_ωB97X-D3(BJ)": {"parts": [{"part": "V", "count": 1, "Hirshfeld_charge_e": 0.1, "Hirshfeld_spin": 2.83}, {"part": "SH", "count": 3, "distances_Å": {"V–S": 2.369}, "Hirshfeld_charge_e": -0.37, "Hirshfeld_spin": 0.06}], "angles_degrees": {"S–V–S": [119, 120, 121]}, "zero_point_energy_eV": 0.714, "harmonic_wavenumbers_cm⁻¹": "45 69 71 216 228 236 282 358 369 477 497 498 2724 2724 2726", "atoms_Å": "V 0.000 0.000 0.000; S -1.424 1.829 0.488; H -0.465 2.621 0.993; S -0.674 -2.198 0.557; H -1.070 -1.917 1.808; S 2.031 0.416 -1.143; H 1.502 1.200 -2.094"}}], "notes_on_the_results": {"doubts": ["ωB97M-V is 0.42 eV from CCSD(T) for the adiabatic ionisation energy, so the main value is unsure.", "CCSD(T) is unsure, since its triples move it by 0.72 eV for the adiabatic ionisation energy (and over 0.6 eV for 2 thresholds).", "In the reference determinant of CCSD(T), V(SH)3⁺ is a mixture of spins (⟨S²⟩ is 0.91, against 0.75 for a pure doublet), which makes CCSD(T) and B2GP-PLYP-D3(BJ) less sure.", "In the reference determinant of B2GP-PLYP-D3(BJ), V(SH)2⁺ is a mixture of spins (⟨S²⟩ is 2.29, against 2.00 for a pure triplet), which makes B2GP-PLYP-D3(BJ) less sure.", "In ωB97M-V, V(SH)3⁺ at the neutral's structure is a mixture of spins (⟨S²⟩ is 1.00, against 0.75 for a pure doublet), and no energy is corrected for that."]}, "run_times": ["ωB97X-D3(BJ) relaxations of a neutral species, with its vibrations, and its single points in four functionals and with spin–orbit coupling, and its ions at that structure, its Hartree–Fock orbitals and its dipole in small fields, in PySCF, 3 runs (2 to 7 atoms): 40 to 1,922 s each on 4 vCPUs (AMD EPYC).", "CCSD(T) in a quadruple-zeta basis, in PySCF, 6 runs (7 atoms): 737 to 1,178 s each on 16 vCPUs (AMD EPYC, Intel Xeon).", "search over the ions' shapes, conformers and spins, with the learned potential OrbMol-v2, 2 runs (5 to 7 atoms): 35 to 46 s each on 4 vCPUs (AMD EPYC).", "ωB97X-D3(BJ) relaxations of a cation, with its vibrations, and its single points in four functionals and with spin–orbit coupling, in PySCF, 3 runs (2 to 7 atoms): 25 to 1,180 s each on 4 vCPUs (AMD EPYC).", "ωB97X-D3(BJ) relaxations of an anion, with its vibrations, and its single points in four functionals and with spin–orbit coupling, in PySCF, 3 runs (2 to 7 atoms): 28 to 1,265 s each on 4 vCPUs (AMD EPYC).", "search over shapes, conformers and spins, with the learned potential OrbMol-v2 (5 atoms): 17 s on 4 vCPUs (AMD EPYC).", "CCSD(T) in a quadruple-zeta basis, in PySCF, 6 runs (5 atoms): 179 to 475 s each on 8 vCPUs (AMD EPYC).", "CCSD(T) in a quadruple-zeta basis, in PySCF, 3 runs (2 atoms): 8 to 18 s each on 4 vCPUs (AMD EPYC)."]}